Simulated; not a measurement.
{"material": "amorphous Zn₇₇Al₂₃ oxide", "family": "amorphous oxide semiconductors", "design": {"base": "Zn", "second": "Al", "second_percent": 23, "third": null, "third_percent": 0, "fourth": null, "fourth_percent": 0}, "nominal_atomic_percent": {"Al": 10.87, "O": 52.72, "Zn": 36.41}, "method": "One cell of this glass, which learned potentials quenched from the melt and DFT then relaxed. One cell's values scatter about the glass's. Springs kept the hot anions from pairing. So fast a quench leaves more disorder than a real glass has, and the composition may really crystallise or unmix. VASP then calculated the cells in r²SCAN+rVV10 at one k-point, without spin. A cell counts as relaxed if no force is over 0.15 eV/Å. A learned potential proposes how the ions follow a strain or a field, and directions in which it slides are pinned. That can leave one cell's modulus a fifth too high. The moduli are Voigt's averages, an upper bound. Neighbours are counted within 1.32 times the cation's usual distance to its three nearest anions, and their means are over the cations. The mean bond length averages each kind of bond's median. The formation energy is from the elements' crystals and molecules, whose runs had their own cutoff and k-meshes, with no correction. The electrons' responses are plain r²SCAN's. ε∞ is from our DFT code, by perturbation theory on a 3×3×3 mesh, with the cells as VASP had relaxed them. The ions' part of κ is VASP's, with Born charges from a finite field at one k-point. The spectrum is VASP's, of independent electrons on a 3×3×3 mesh, with the empty bands raised by HSE06's shift. Tauc's line is fitted where α is 30,000 to 200,000 per cm, and no gap is given where it ends well below the cells' lowest transitions. The index is at 633 nm, from our DFT code's ε∞, with that spectrum's dispersion.", "check_against_measurements": {"summary": "Against measurements on dense films and bulk glasses of oxides and oxynitrides, this method's mean error, and its root-mean-square error in a change, were: density 1% low and 5% (45 cases); Young's modulus 18% low and 21% (29 cases); index 1% high and 3% (34 cases); dielectric constant κ 3% low and 37% (76 cases); Tauc gap 13% low and 23% (31 cases, and 1 with no value). Over amorphous materials of all sorts, they were 1% high and 2% for 50 bond lengths, and 1% high and 13% for 53 coordination numbers. No formation energy or thermal conductivity was compared. Those cases had ε∞ from VASP's finite field at one k-point, so the index and κ with our DFT code's ε∞ haven't been compared with measurements.", "properties": {"density": {"bar": "met", "least_change_taken_as_resolved": "12%"}, "Young's modulus": {"bar": "missed, with an error in a change of 21% (23% among films), against a bar of 11% and 64% for predicting no change", "least_change_taken_as_resolved": "26%"}, "refractive index": {"bar": "missed, with an error in a change of 4.1% among films, against a bar of 3.5% and 19% for predicting no change", "least_change_taken_as_resolved": "7%"}, "dielectric constant κ": {"bar": "missed, with an error in a change of 37% (45% among films), against a bar of 15% and 90% for predicting no change", "least_change_taken_as_resolved": "57%"}, "mean bond length": {"bar": "missed, with an error in a change of 2.7% among films, against a bar of 2% and 22% for predicting no change", "least_change_taken_as_resolved": "4%"}, "mean coordination number": {"bar": "missed, with an error in a change of 13% (15% among films), against a bar of 10% and 69% for predicting no change", "least_change_taken_as_resolved": "17%"}}}, "atoms_in_the_cell": {"Al": 10, "O": 50, "Zn": 35}, "density_g_per_cm3": 4.932, "youngs_modulus_gpa": 99.566, "mean_coordination": 4.222, "mean_bond_length_angstrom": 1.949, "formation_energy_ev_per_atom": -1.97, "static_dielectric_constant": 12.707, "refractive_index": 1.956, "bulk_modulus_gpa": 110.543, "shear_modulus_gpa": 36.879, "electronic_dielectric_constant": 3.686, "hse06_gap_between_levels_at_gamma_ev": 3.003, "failures": [], "structure_from_the_learned_potential": {"cubic_cell_side_angstrom": 10.443, "positions_angstrom": {"Al": [[1.212, 1.234, 2.956], [3.765, 2.924, 3.075], [3.097, 1.918, 7.228], [7.943, 3.788, 6.611], [7.864, 7.073, 2.294], [6.999, 6.05, 9.889], [1.371, 7.742, 8.207], [9.174, 9.145, 6.954], [10.021, 5.315, 0.618], [7.036, 0.1, 1.299]], "O": [[0.632, 4.29, 9.821], [8.017, 1.121, 2.459], [3.063, 8.498, 2.344], [8.834, 2.124, 9.978], [0.895, 1.894, 1.315], [7.978, 5.576, 6.595], [3.563, 2.095, 8.958], [9.464, 6.888, 1.525], [8.604, 9.103, 8.657], [8.0, 3.156, 4.945], [0.405, 8.629, 7.062], [3.747, 4.985, 7.909], [5.659, 9.654, 1.955], [2.998, 1.328, 3.069], [0.878, 6.125, 7.577], [6.754, 6.924, 0.956], [6.229, 7.038, 8.58], [7.729, 5.831, 3.558], [9.206, 4.135, 1.69], [5.473, 3.143, 3.307], [5.467, 10.27, 7.902], [6.982, 0.636, 5.178], [9.511, 0.351, 6.504], [10.265, 7.692, 4.383], [2.707, 0.327, 6.649], [1.205, 5.459, 1.695], [0.893, 7.955, 9.878], [3.491, 3.687, 1.495], [4.665, 6.098, 2.756], [6.296, 1.109, 0.058], [7.869, 8.268, 6.191], [2.881, 3.96, 4.242], [6.791, 2.973, 7.72], [0.213, 2.131, 4.093], [0.004, 5.036, 4.668], [3.247, 10.165, 0.165], [3.059, 8.024, 7.92], [1.791, 3.071, 6.949], [5.293, 5.618, 5.457], [8.558, 9.665, 0.782], [3.943, 6.844, 0.154], [6.073, 4.512, 10.022], [7.796, 8.534, 3.268], [8.786, 5.889, 9.697], [5.18, 8.427, 5.593], [4.516, 2.515, 6.404], [0.557, 0.872, 8.916], [0.612, 10.042, 2.994], [9.533, 3.611, 7.3], [2.39, 6.911, 4.497]], "Zn": [[4.605, 5.119, 0.862], [9.499, 5.478, 7.922], [1.929, 1.001, 10.213], [9.449, 8.105, 10.33], [6.738, 9.23, 4.746], [4.988, 7.794, 1.638], [6.771, 1.916, 3.781], [1.705, 3.665, 0.893], [9.081, 1.471, 5.093], [0.184, 6.3, 3.093], [7.056, 2.74, 9.765], [10.266, 2.692, 8.745], [3.96, 4.328, 5.916], [9.001, 4.197, 3.611], [0.897, 6.585, 5.685], [4.287, 7.13, 4.553], [9.306, 2.247, 1.413], [4.95, 3.564, 8.442], [0.902, 0.177, 7.079], [6.363, 6.764, 6.589], [1.882, 4.554, 8.253], [2.734, 5.56, 2.99], [1.594, 8.523, 3.614], [1.079, 3.503, 5.201], [8.636, 6.795, 5.066], [6.709, 8.933, 8.349], [4.208, 6.709, 8.695], [9.232, 9.681, 2.753], [2.5, 8.232, 0.47], [3.984, 9.339, 6.838], [5.996, 4.953, 3.746], [9.217, 0.272, 9.616], [3.837, 10.299, 2.088], [6.061, 1.344, 6.712], [4.692, 0.554, 9.599]]}}, "structure_relaxed_by_dft": {"cubic_cell_side_angstrom": 10.418, "positions_angstrom": {"Al": [[1.2, 1.262, 2.972], [3.732, 2.936, 3.101], [3.085, 1.911, 7.208], [7.919, 3.769, 6.584], [7.83, 7.044, 2.283], [6.98, 6.033, 9.847], [1.366, 7.723, 8.205], [9.156, 9.099, 6.909], [9.997, 5.307, 0.617], [7.036, 0.084, 1.304]], "O": [[0.629, 4.283, 9.802], [8.01, 1.107, 2.465], [3.056, 8.497, 2.365], [8.856, 2.123, 9.922], [0.908, 1.87, 1.312], [7.953, 5.55, 6.609], [3.541, 2.069, 8.941], [9.428, 6.865, 1.525], [8.594, 9.075, 8.612], [7.94, 3.157, 4.916], [0.411, 8.579, 7.028], [3.752, 4.981, 7.896], [5.642, 9.64, 1.964], [2.98, 1.337, 3.104], [0.891, 6.103, 7.58], [6.729, 6.906, 0.936], [6.208, 7.03, 8.559], [7.719, 5.804, 3.541], [9.196, 4.109, 1.675], [5.441, 3.141, 3.297], [5.449, 10.246, 7.878], [6.969, 0.624, 5.156], [9.494, 0.325, 6.439], [10.226, 7.722, 4.386], [2.703, 0.342, 6.557], [1.198, 5.476, 1.695], [0.878, 7.932, 9.868], [3.469, 3.68, 1.51], [4.663, 6.092, 2.752], [6.312, 1.096, 0.055], [7.842, 8.222, 6.171], [2.835, 3.971, 4.252], [6.789, 2.952, 7.707], [0.172, 2.186, 4.07], [10.386, 5.078, 4.679], [3.246, 10.129, 0.183], [3.045, 8.025, 7.901], [1.778, 3.065, 6.974], [5.287, 5.595, 5.451], [8.555, 9.641, 0.776], [3.904, 6.817, 0.167], [6.062, 4.492, 9.988], [7.761, 8.512, 3.229], [8.767, 5.878, 9.675], [5.17, 8.408, 5.576], [4.504, 2.524, 6.396], [0.58, 0.829, 8.867], [0.61, 10.049, 3.045], [9.531, 3.576, 7.219], [2.389, 6.907, 4.51]], "Zn": [[4.596, 5.099, 0.864], [9.498, 5.437, 7.907], [1.951, 1.014, 10.167], [9.397, 8.062, 10.285], [6.72, 9.196, 4.706], [4.97, 7.79, 1.62], [6.725, 1.902, 3.759], [1.677, 3.662, 0.923], [9.022, 1.451, 5.045], [0.184, 6.331, 3.093], [7.073, 2.733, 9.745], [10.286, 2.659, 8.664], [3.925, 4.339, 5.904], [9.007, 4.147, 3.592], [0.907, 6.617, 5.702], [4.295, 7.108, 4.527], [9.295, 2.216, 1.392], [4.956, 3.555, 8.411], [0.909, 0.156, 7.016], [6.343, 6.751, 6.571], [1.911, 4.552, 8.292], [2.726, 5.567, 2.978], [1.605, 8.538, 3.662], [1.005, 3.525, 5.263], [8.637, 6.713, 5.074], [6.706, 8.911, 8.273], [4.199, 6.719, 8.682], [9.23, 9.63, 2.758], [2.471, 8.218, 0.502], [3.969, 9.326, 6.795], [6.0, 4.933, 3.747], [9.211, 0.263, 9.575], [3.826, 10.302, 2.11], [6.048, 1.335, 6.689], [4.696, 0.53, 9.59]]}}, "run_times": ["r²SCAN response to a field in our DFT code, 4 runs (95 to 104 atoms): 23 to 25 s each on one H100."]}